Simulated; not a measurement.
{"formula": "Ba2AgZn", "space_group": "Amm2", "property": "plasma frequency and Fermi velocity", "method": {"name": "r²SCAN", "program": "The DFT code and BoltzTraP2 26.3.1", "known_error": "In our tests on 28 metals, its plasma frequencies missed the measured ones by 13% in the median and were mostly too high, most of all in the magnets Fe and FeSn, at 1.7 and 2.6 times the measured."}, "notes": ["BoltzTraP2 interpolated the bands from 240 irreducible k-points. The sums over the Fermi surface are at 300 K, without spin–orbit coupling. The plasma frequency is Drude's, unscreened. All electrons are taken to have one mean free path λ, which isn't calculated. Correlations that make electrons heavier are left out."], "values": {"plasma_frequency_eV": 3.14, "rms_fermi_velocity_1e5_m_per_s": 4.06, "resistivity_times_mean_free_path_1e-16_ohm_m2": 21.4, "lowest_plasma_frequency_eV": 2.51, "highest_plasma_frequency_eV": 3.63, "resistivity_times_mean_free_path_along_best_axis_1e-16_ohm_m2": 16.2, "resistivity_times_mean_free_path_along_worst_axis_1e-16_ohm_m2": 32.9}, "structure": {"cell": {"a": 4.938, "b": 4.764, "c": 12.247}, "sites": [["Ba", "2a", 0, 0, 0], ["Ba", "2b", 0.5, 0, 0.2812], ["Ag", "2a", 0, 0, 0.6954], ["Zn", "2b", 0.5, 0, 0.5828]], "relaxed_in": "r²SCAN", "starting_structure": "a calculated one from the Open Quantum Materials Database"}, "ground_state": {"method": "r²SCAN", "program": "dft", "energy_above_hull_meV_per_atom": 20, "magnetic_order": "none"}, "notes_on_the_results": {"notes": ["The plasma frequency is 3.63 eV along a, 3.18 along b and 2.51 along c, with a root mean square of 3.14. On their own k-mesh, these sums have 0.82 states per eV and atom at the Fermi level.", "The resistivity times λ is 16.2 × 10⁻¹⁶ Ω m² along a, 20.9 along b and 32.9 along c, with a harmonic mean of 21.4."]}, "run_times": {"this_property": ["r²SCAN single point with band energies, 3 runs (4 atoms, 320 k-points): from 13 s (bands at 99 k-points) to 22 s (bands at 320 k-points) on 4 vCPUs (AMD EPYC), summing to 50 s.", "BoltzTraP2, band interpolation and Boltzmann transport, 2 runs (4 atoms, 4 bands): 5 s (99 irreducible k-points) and 5 s (240 irreducible k-points) on 4 vCPUs (AMD EPYC).", "Together these used 4.0 vCPU-minutes."]}}